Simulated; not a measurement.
{"material": "amorphous Ga₀.₈Ho₀.₂O₁.₅ on GaN", "family": "amorphous insulators on GaN and silicon carbide", "design": {"channel": "GaN", "host": "Ga", "guest": "Ho", "share": 0.2, "nitrogen": 0}, "what": "one cell of amorphous Ga₀.₈Ho₀.₂O₁.₅", "formula": "Ga37Ho9O69", "method": "Quenched from the melt with the learned potential PET-MAD, which also gave the vibrations, and relaxed with its cell in r²SCAN (our DFT code). The gap with vibrations is from one snapshot, so its difference from the gap at rest is noisy. A gap is at Γ. It passes over one filled level for every 20 anions, and up to as many empty ones that are spread over fewer than ten atoms. The optical permittivity is from r²SCAN in VASP.", "check_against_measurements": {"summary": "Barriers for holes were compared with 18 photoemission values from three groups, mostly of simple oxides on GaN. A change of insulator within one group's values was 0.63 eV off, against 1.03 eV for predicting no change, but among the metal oxides alone it was hardly better than predicting no change. Barriers for electrons failed the same check (1.6 eV off, no better than no change), and oxynitrides, the interface's own dipole and the other properties are unchecked.", "properties": {"barrier for holes": {"bar": "missed, with an error in a change of 0.63 eV, where 0.5 was allowed and predicting no change gives 1.03", "least_change_taken_as_resolved": "0.65 eV"}}, "failed": {"barrier for electrons": "an error in a change of 1.63 eV, against a bar of 0.50 and 1.60 for predicting no change"}}, "known_limit": "Against 12 measured cases on GaN and SiC, ten of this method's conduction edges were within about 0.8 eV, as often high as low. MgO's was about 3 eV too low, and that of an oxide of Al and Ti 1.5 eV too high. So a change in the barrier for electrons between insulators was no better than predicting none. Where our DFT code holds a lanthanide's 4f shell in the core, it uses pslibrary's PAW files with an added f projector. That projector was set by agreement with VASP, so a repeat in VASP isn't wholly independent.", "caveats": ["The learned potential treated Ho as Y. DFT has Ho with its 4f shell in the core, so the edges leave out any 4f levels.", "By our own rule, a cell is partly crystallised if its cations' strongest Bragg peak is over half a perfect crystal's. Glassy ones have 0.15 to 0.4 of it, and some lie between.", "The hybrid's gaps of these glasses can miss those of real films by about 2 eV either way. Silica's is 9.9 eV against a measured 8.9 (Afanas'ev and Stesmans, 2000), and MgO's barriers on GaN are 2.3 eV for holes and 0.1 for electrons, against a measured 1.2 and 2.8 (Supardan and colleagues, 2019)."], "quench_ps": 15.3, "partly_crystallised": false, "density_g_cm3": 5.699, "optical_permittivity_zz": 3.384, "gap_ev": {"r2scan": 3.002, "hse06": 4.155, "dielectric_dependent_pbe0": 5.351, "dielectric_dependent_pbe0_with_vibrations": 5.302}, "cations": {"Ga": {"anions_around": 4.351, "median_bond_angstrom": 1.874}, "Ho": {"anions_around": 6.889, "median_bond_angstrom": 2.311}}, "largest_force_left_ev_angstrom": 0.026, "structure_from_learned_potential": {"lattice_angstrom": [[11.507, 0.0, 0.0], [0.0, 11.507, 0.0], [0.0, 0.0, 11.507]], "sites_fractional": [["O", 0.2062, 0.8475, 0.5904], ["Ga", 0.2927, 0.1658, 0.0266], ["O", 0.7733, 0.2234, 0.216], ["O", 0.7306, 0.8044, 0.746], ["Ga", 0.2225, 0.6866, 0.5968], ["O", 0.2282, 0.1629, 0.6679], ["Ho", 0.8939, 0.3927, 0.1655], ["Ho", 0.7271, 0.165, 0.4021], ["Ga", 0.9569, 0.6753, 0.5119], ["O", 0.433, 0.639, 0.1414], ["O", 0.3613, 0.759, 0.3686], ["Ga", 0.5768, 0.8457, 0.7611], ["O", 0.439, 0.113, 0.0902], ["Ga", 0.8056, 0.6392, 0.268], ["O", 0.1756, 0.6608, 0.2391], ["Ho", 0.104, 0.0227, 0.7349], ["Ga", 0.9138, 0.2344, 0.6835], ["Ga", 0.5331, 0.043, 0.6193], ["O", 0.5373, 0.5435, 0.3089], ["Ga", 0.4233, 0.4854, 0.193], ["O", 0.0769, 0.4621, 0.1594], ["O", 0.0265, 0.2716, 0.5679], ["O", 0.7017, 0.5686, 0.7523], ["O", 0.5624, 0.3983, 0.8411], ["O", 0.1648, 0.2744, 0.9834], ["Ga", 0.9973, 0.1448, 0.4724], ["O", 0.3793, 0.2525, 0.913], ["O", 0.8167, 0.3447, 0.7559], ["Ga", 0.8932, 0.805, 0.1083], ["O", 0.5505, 0.2854, 0.3193], ["O", 0.4733, 0.1212, 0.7443], ["Ga", 0.2125, 0.0763, 0.2928], ["O", 0.5099, 0.7118, 0.8118], ["O", 0.0684, 0.8481, 0.8409], ["O", 0.6633, 0.1844, 0.9388], ["O", 0.9088, 0.004, 0.7619], ["O", 0.0291, 0.008, 0.5544], ["Ga", 0.492, 0.7025, 0.2809], ["Ga", 0.4335, 0.4009, 0.9439], ["O", 0.7393, 0.5065, 0.2118], ["O", 0.325, 0.449, 0.3181], ["Ga", 0.4467, 0.7789, 0.5078], ["Ga", 0.0794, 0.6386, 0.1117], ["O", 0.84, 0.1471, 0.5648], ["Ga", 0.451, 0.1802, 0.3949], ["Ga", 0.1043, 0.8874, 0.4776], ["Ho", 0.5989, 0.2154, 0.1323], ["O", 0.0563, 0.7996, 0.0857], ["O", 0.5471, 0.9298, 0.9018], ["O", 0.1481, 0.1724, 0.4046], ["O", 0.8895, 0.9614, 0.1717], ["Ga", 0.7027, 0.3313, 0.8752], ["O", 0.4911, 0.8871, 0.6197], ["O", 0.366, 0.516, 0.8484], ["Ga", 0.8678, 0.4491, 0.4622], ["Ga", 0.8839, 0.9234, 0.3309], ["O", 0.97, 0.8197, 0.4134], ["O", 0.3722, 0.0627, 0.3223], ["O", 0.1958, 0.092, 0.1359], ["O", 0.6631, 0.018, 0.7113], ["Ga", 0.3289, 0.1666, 0.7883], ["Ga", 0.2551, 0.6281, 0.8747], ["O", 0.9469, 0.7697, 0.6385], ["Ga", 0.7547, 0.6909, 0.8605], ["Ga", 0.5915, 0.0738, 0.8512], ["O", 0.6043, 0.0468, 0.254], ["O", 0.5426, 0.4102, 0.0859], ["O", 0.5786, 0.7746, 0.4082], ["O", 0.735, 0.3646, 0.4502], ["Ho", 0.8193, 0.9314, 0.6223], ["O", 0.5632, 0.1148, 0.4877], ["Ho", 0.1407, 0.5005, 0.3514], ["O", 0.3804, 0.6558, 0.5893], ["Ga", 0.365, 0.4224, 0.4735], ["Ga", 0.6466, 0.8925, 0.3098], ["O", 0.2501, 0.0618, 0.8887], ["Ho", 0.4812, 0.764, 0.0003], ["O", 0.0189, 0.1979, 0.7971], ["O", 0.9168, 0.641, 0.1481], ["O", 0.5403, 0.8425, 0.1907], ["Ga", 0.2473, 0.8001, 0.2629], ["O", 0.3232, 0.8842, 0.1467], ["Ga", 0.1969, 0.2622, 0.5421], ["Ga", 0.67, 0.5122, 0.0642], ["O", 0.8411, 0.6093, 0.4185], ["Ga", 0.1767, 0.4207, 0.0425], ["O", 0.7728, 0.405, 0.0001], ["Ga", 0.9288, 0.9251, 0.8947], ["O", 0.2984, 0.7647, 0.9385], ["O", 0.0243, 0.0261, 0.9734], ["O", 0.7529, 0.956, 0.4223], ["O", 0.9077, 0.6176, 0.835], ["Ga", 0.0357, 0.1845, 0.9538], ["O", 0.7776, 0.7955, 0.2465], ["O", 0.9656, 0.407, 0.3478], ["Ga", 0.5973, 0.4274, 0.3997], ["O", 0.1137, 0.6442, 0.4832], ["O", 0.3307, 0.4144, 0.077], ["O", 0.3592, 0.26, 0.4921], ["O", 0.9223, 0.0942, 0.3395], ["Ho", 0.5134, 0.5469, 0.7191], ["O", 0.8304, 0.822, 0.962], ["O", 0.1627, 0.6396, 0.7398], ["Ga", 0.4483, 0.9871, 0.1941], ["O", 0.5087, 0.4538, 0.5341], ["O", 0.1436, 0.5667, 0.9763], ["Ga", 0.8944, 0.1198, 0.1774], ["O", 0.9262, 0.5154, 0.5961], ["O", 0.1662, 0.9243, 0.3329], ["O", 0.9522, 0.2288, 0.0812], ["Ga", 0.8437, 0.5059, 0.7306], ["O", 0.2132, 0.4247, 0.5242], ["Ho", 0.1875, 0.9114, 0.0057], ["Ga", 0.0212, 0.7124, 0.7699], ["O", 0.6614, 0.6529, 0.9928]]}, "structure_after_r2scan": {"lattice_angstrom": [[11.723, -0.035, -0.077], [-0.035, 11.285, -0.081], [-0.077, -0.081, 11.383]], "sites_fractional": [["O", 0.1953, 0.8521, 0.5987], ["Ga", 0.2947, 0.165, 0.0264], ["O", 0.7726, 0.2276, 0.2138], ["O", 0.7275, 0.8041, 0.7434], ["Ga", 0.2207, 0.6885, 0.5993], ["O", 0.2283, 0.1557, 0.6634], ["Ho", 0.8925, 0.3999, 0.1612], ["Ho", 0.729, 0.1669, 0.4016], ["Ga", 0.9559, 0.6769, 0.5121], ["O", 0.4302, 0.6372, 0.1361], ["O", 0.3648, 0.7592, 0.3665], ["Ga", 0.5767, 0.8428, 0.7601], ["O", 0.4406, 0.1138, 0.0906], ["Ga", 0.8036, 0.6398, 0.2703], ["O", 0.1744, 0.6584, 0.2417], ["Ho", 0.1062, 0.0133, 0.7284], ["Ga", 0.9191, 0.2327, 0.685], ["Ga", 0.5401, 0.0454, 0.6182], ["O", 0.5348, 0.5449, 0.307], ["Ga", 0.4204, 0.4833, 0.1941], ["O", 0.0764, 0.4596, 0.159], ["O", 0.0302, 0.2756, 0.5698], ["O", 0.7015, 0.5642, 0.7543], ["O", 0.5616, 0.393, 0.8389], ["O", 0.1666, 0.2696, 0.9853], ["Ga", 0.9985, 0.1496, 0.4697], ["O", 0.3768, 0.2484, 0.9096], ["O", 0.8187, 0.3401, 0.7595], ["Ga", 0.894, 0.8028, 0.1085], ["O", 0.5485, 0.2888, 0.3172], ["O", 0.4727, 0.1166, 0.7442], ["Ga", 0.2176, 0.0776, 0.2949], ["O", 0.5081, 0.7088, 0.8094], ["O", 0.0705, 0.8465, 0.8432], ["O", 0.6624, 0.1867, 0.9439], ["O", 0.9145, 0.0024, 0.7619], ["O", 0.0274, 0.0101, 0.5498], ["Ga", 0.4915, 0.7046, 0.2758], ["Ga", 0.4347, 0.397, 0.9436], ["O", 0.7354, 0.505, 0.2149], ["O", 0.3214, 0.4527, 0.3189], ["Ga", 0.4492, 0.775, 0.5064], ["Ga", 0.0774, 0.6352, 0.1133], ["O", 0.8425, 0.149, 0.5637], ["Ga", 0.4541, 0.184, 0.3978], ["Ga", 0.1017, 0.8866, 0.4748], ["Ho", 0.5993, 0.2162, 0.1347], ["O", 0.0542, 0.7971, 0.0856], ["O", 0.5494, 0.9284, 0.9023], ["O", 0.1476, 0.1774, 0.4011], ["O", 0.886, 0.9622, 0.1699], ["Ga", 0.7028, 0.3322, 0.8746], ["O", 0.4951, 0.8871, 0.6183], ["O", 0.3689, 0.5146, 0.8494], ["Ga", 0.866, 0.4489, 0.4621], ["Ga", 0.8814, 0.9267, 0.3312], ["O", 0.9694, 0.8188, 0.4072], ["O", 0.3748, 0.0627, 0.3252], ["O", 0.2025, 0.0897, 0.1364], ["O", 0.6678, 0.0256, 0.7131], ["Ga", 0.3287, 0.1563, 0.7851], ["Ga", 0.2553, 0.6244, 0.8739], ["O", 0.9448, 0.7728, 0.6409], ["Ga", 0.7546, 0.692, 0.862], ["Ga", 0.5913, 0.075, 0.8532], ["O", 0.6064, 0.0503, 0.2565], ["O", 0.5413, 0.4088, 0.0837], ["O", 0.5786, 0.7757, 0.4067], ["O", 0.7325, 0.3665, 0.452], ["Ho", 0.8171, 0.9337, 0.6247], ["O", 0.5688, 0.1226, 0.489], ["Ho", 0.1391, 0.4987, 0.3534], ["O", 0.3749, 0.6557, 0.5878], ["Ga", 0.3647, 0.4284, 0.4747], ["Ga", 0.6473, 0.8939, 0.3086], ["O", 0.2488, 0.0539, 0.8861], ["Ho", 0.4778, 0.7636, 0.9963], ["O", 0.0259, 0.1952, 0.7956], ["O", 0.9154, 0.6354, 0.1511], ["O", 0.5397, 0.8442, 0.1872], ["Ga", 0.2495, 0.7983, 0.2631], ["O", 0.3235, 0.8814, 0.1463], ["Ga", 0.1984, 0.2635, 0.5435], ["Ga", 0.6658, 0.5144, 0.0658], ["O", 0.8365, 0.6119, 0.4227], ["Ga", 0.179, 0.4181, 0.0454], ["O", 0.7715, 0.4127, 0.9987], ["Ga", 0.9343, 0.9242, 0.8964], ["O", 0.2993, 0.7663, 0.9343], ["O", 0.0247, 0.025, 0.9837], ["O", 0.7541, 0.9575, 0.4239], ["O", 0.9069, 0.617, 0.8373], ["Ga", 0.037, 0.1834, 0.954], ["O", 0.7744, 0.7961, 0.2441], ["O", 0.9626, 0.4117, 0.3461], ["Ga", 0.5976, 0.431, 0.3999], ["O", 0.1103, 0.6468, 0.4832], ["O", 0.3308, 0.4061, 0.0785], ["O", 0.3596, 0.2628, 0.4937], ["O", 0.9191, 0.0998, 0.3378], ["Ho", 0.5159, 0.5411, 0.7209], ["O", 0.8336, 0.8208, 0.9599], ["O", 0.1602, 0.6356, 0.7395], ["Ga", 0.4477, 0.9876, 0.1946], ["O", 0.5091, 0.4587, 0.5338], ["O", 0.1472, 0.5645, 0.9772], ["Ga", 0.8922, 0.124, 0.1736], ["O", 0.9252, 0.5146, 0.599], ["O", 0.1704, 0.9237, 0.3348], ["O", 0.9481, 0.2343, 0.076], ["Ga", 0.8424, 0.5033, 0.7323], ["O", 0.2157, 0.4289, 0.5265], ["Ho", 0.187, 0.9093, 0.0071], ["Ga", 0.0206, 0.7086, 0.7704], ["O", 0.658, 0.6568, 0.9933]]}, "run_times": ["r²SCAN and HSE06 on the channel's crystal in our DFT code (4 atoms): 11 s on 16 vCPUs (Intel Xeon).", "melt, quench and vibrations of the glass with PET-MAD, 6 runs (115 atoms): 1,730 to 2,681 s each on 4 vCPUs (AMD EPYC).", "r²SCAN relaxation of the glass in our DFT code, 6 runs (115 atoms): 119 to 554 s each on 16 vCPUs (AMD EPYC, Intel Xeon).", "levels of the glass in our DFT code, once with HSE06 and twice with dielectric-dependent PBE0, 6 runs (115 atoms): 559 to 758 s each on 16 vCPUs (Intel Xeon).", "melt and quench of the insulator on the channel with PET-MAD, 10 runs (302 atoms): 1,164 to 4,135 s each on 16 vCPUs (AMD EPYC).", "r²SCAN relaxation of the stack in our DFT code, 10 runs (392 atoms): 385 to 865 s each on 16 vCPUs (AMD EPYC, Intel Xeon)."]}